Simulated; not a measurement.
{"formula": "Sr(AsF6)F", "space_group": "P-1", "property": "refractive index and optical absorption", "method": {"name": "r²SCAN by independent particles, moved to HSE06's gap, without excitons, local fields, phonons or spin–orbit coupling", "program": "dft", "known_error": "In our tests on 54 crystals with direct gaps over 1.2 eV, it missed the refractive index measured below the gap by 3% on average, while Abbe numbers were about a quarter too high, and absorption near the edge was often only half the measured."}, "notes": ["The onsets rest on HSE06's gap, which is too narrow in such halides, and leave out excitons, which lower a real edge and so take back part of that error. In our tests on five, that gap lay from 1.5 eV under the measured edge of absorption to 0.3 above it.", "The remaining notes are on the crystal's structure and ground state.", "The gap of a halide in r²SCAN is typically 25 to 35% too narrow, by our tests."], "caution": "The crystal's structure or ground state is in some doubt; see the notes after the results.", "structure": {"cell": {"a": 4.654, "b": 7.202, "c": 7.759, "alpha": 104.43, "beta": 84.95, "gamma": 98.4}, "sites": [["Sr", "2i", 0.2399, 0.3203, 0.337], ["As", "2i", 0.3333, 0.1844, 0.8161], ["F", "2i", 0.1051, -0.0289, 0.8239], ["F", "2i", 0.1914, 0.1811, 0.6139], ["F", "2i", 0.0735, 0.3196, 0.9322], ["F", "2i", 0.2549, 0.6012, 0.5863], ["F", "2i", 0.433, 0.6076, 0.2], ["F", "2i", 0.5272, 0.8094, 0.9808], ["F", "2i", 0.4057, -0.0434, 0.2968]], "relaxed_in": "r²SCAN", "starting_structure": "a guess, made by putting other elements into another crystal's structure, and relaxing or resizing it with learned potentials"}, "values": {"refractive_index_at_long_wavelengths": 1.44, "electronic_permittivity": 2.06, "refractive_index_at_589_nm": 1.44, "refractive_index_at_589_nm_by_polarisation": {"at 37° from b": 1.43, "at 22° from a": 1.44, "at 54° from c": 1.45}, "birefringence_at_long_wavelengths": 0.016, "birefringence_at_589_nm": 0.016, "abbe_number": 100, "onset_of_direct_absorption_at_1_per_μm_eV": 7.32, "onset_above_band_gap_eV": 0.34, "onset_of_direct_absorption_at_10_per_μm_eV": 8.94, "direct_absorption_at_589_nm_per_μm": 0, "efficiency_of_an_ideal_solar_cell_0.5_μm_thick_by_direct_absorption_percent": 0.0}, "ground_state": {"method": "r²SCAN", "program": "dft", "energy_above_hull_meV_per_atom": 0, "magnetic_order": "none"}, "notes_on_the_results": {"notes": ["Every transition is moved up by 1.48 eV, which makes the least direct gap 6.98 eV, as in HSE06. That is also its band gap.", "The transition across r²SCAN's least direct gap, at Γ, is weak: its Kane energy 2|p|²/m is 0.08 eV, as a mean over polarisations. The first transition at that point whose mean Kane energy is 1 eV or more lies 1.65 eV higher.", "Direct absorption that is under 1 per μm, but can still matter in a thick piece, begins at the least direct gap of 6.98 eV.", "Some polarisation reaches 1 per μm at 7.27 eV, and at 8.01 eV all of them do, a spread of 0.74 eV. The first polarisation lies at 37° from b and the last nearly perpendicular to the bc plane, 82° apart.", "Up to 14 eV, the mean ε₂, smoothed, has peaks of 0.98 at 9.6 eV, 0.53 at 11.6 eV and 4.1 at 13.4 eV.", "The remaining notes are on the crystal's structure and ground state.", "The crystal's relaxation moved far from the starting structure."]}, "run_times": {"this_property": ["HSE06 single point with band energies (18 atoms, 24 k-points, bands at 4 k-points): 22 s on 16 vCPUs (AMD EPYC).", "r²SCAN single point with independent-particle optics, 2 runs (18 atoms, 72 k-points): 16 s (1 k-point for the optics, 48 empty bands) and 5.8 min (68 empty bands) on 16 vCPUs (AMD EPYC).", "Together these used 1.7 vCPU-hours."]}}